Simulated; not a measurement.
{"formula": "Ca2MnN3", "space_group": "C2/c", "property": "phonon spectrum", "method": {"name": "harmonic phonons by finite displacements in r²SCAN", "program": "The DFT code for the forces and phonopy 4.13 for the interpolation, with our own scripts for the force constants and sums", "known_error": "In our tests of r²SCAN on magnetic insulators, mostly with a U, the highest optical frequency at Γ, without any longitudinal shift, was typically 1% from the measured one and at worst 35% (17 crystals), and the entropy, which lacks the spins' part, up to 22% too low (4)."}, "notes": ["The force constants are from frozen waves at 6 distinct wavevectors, on a superlattice that is at least 10 Å across.", "The LO–TO splitting is from Born charges and ε∞ found by perturbation theory with PBEsol+U, on the crystal as relaxed in PBEsol+U, with a U of 3.9 eV on Mn, so the longitudinal modes and the highest frequency are less sure than the rest.", "The optical frequencies at Γ are without the shift of the longitudinal modes.", "The sums over the modes are given whether or not the crystal survives to each temperature, and leave out anharmonicity, thermal expansion and the spins' part.", "An instability between the calculated wavevectors could be missed, as could a weak one to a uniform strain.", "The Debye temperature is that of a Debye spectrum with the same mean frequency, and can lie far from the usual one, which rests on the sound waves.", "The dispersion's lines are in the reciprocal axes of the conventional cell, and run from Γ up to the wave that doubles the primitive cell. A point with * is interpolated, which is least sure for the lowest branches, and can make a real mode imaginary. At ζ = 0 the longitudinal modes have their shift for that direction.", "Wavevectors q are in the reciprocal axes of the conventional cell. After ≡ comes the shortest equivalent one.", "The remaining notes are on the crystal's structure and ground state.", "r²SCAN can choose the wrong magnetic order, or give one to a crystal that really has none."], "caution": "The crystal's structure or ground state is in some doubt; see the notes after the results.", "structure": {"cell": {"a": 5.395, "b": 10.339, "c": 11.547, "beta": 91.78}, "sites": [["Ca", "8f", 0.2395, 0.2012, 0.3535], ["Ca", "8f", 0.2414, 0.1107, 0.9236], ["Mn", "8f", 0.2416, 0.4984, 0.8379], ["N", "4e", 0, 0.4282, 0.25], ["N", "4e", 0, 0.9819, 0.25], ["N", "8f", 0.2085, 0.3345, 0.8664], ["N", "8f", 0.2355, 0.0935, 0.5393]], "relaxed_in": "r²SCAN", "starting_structure": "a guess, made by putting other elements into another crystal's structure, and relaxing or resizing it with learned potentials"}, "values": {"has_imaginary_modes": false, "highest_frequency_cm-1": 961, "optical_frequencies_at_gamma_cm-1": [78, 84, 94, 103, 120, 133, 135, 154, 160, 162, 163, 166, 171, 187, 189, 194, 196, 202, 204, 212, 220, 221, 225, 229, 234, 236, 243, 247, 252, 266, 266, 268, 273, 286, 287, 290, 299, 319, 320, 330, 346, 354, 358, 359, 372, 380, 384, 402, 404, 418, 419, 436, 447, 459, 464, 501, 503, 690, 698, 701, 724, 734, 780, 783, 807, 824, 825, 926, 936], "highest_longitudinal_frequency_at_gamma_cm-1": 961, "frequencies_at_zone_boundary_cm-1": {"q = (0, 0, 1/2)": [49, 49, 57, 57, 93, 93, 112, 112, 135, 135, 152, 152, 162, 162, 169, 169, 170, 170, 198, 198, 204, 204, 208, 208, 226, 226, 232, 232, 248, 248, 260, 260, 267, 267, 279, 279, 287, 287, 292, 292, 323, 323, 347, 347, 355, 355, 360, 360, 384, 384, 411, 411, 422, 422, 442, 442, 462, 462, 503, 503, 693, 693, 723, 723, 780, 780, 813, 813, 824, 824, 936, 936], "q = (1, 0, 0) ≡ (0, 1, 0)": [64, 79, 99, 110, 112, 130, 134, 137, 147, 154, 158, 158, 167, 173, 178, 180, 184, 189, 190, 198, 200, 201, 204, 209, 218, 225, 234, 234, 235, 243, 252, 255, 259, 266, 272, 274, 274, 282, 282, 287, 289, 314, 332, 336, 344, 346, 351, 372, 380, 381, 398, 404, 419, 420, 434, 454, 454, 474, 499, 516, 706, 719, 730, 745, 781, 783, 785, 812, 824, 828, 930, 932], "q = (1, 0, 1/2) ≡ (0, 1, 1/2)": [74, 74, 113, 113, 126, 126, 133, 133, 144, 144, 161, 161, 164, 164, 169, 169, 186, 186, 194, 194, 203, 203, 213, 213, 221, 221, 226, 226, 247, 247, 251, 251, 265, 265, 276, 276, 282, 282, 285, 285, 291, 291, 336, 336, 346, 346, 363, 363, 378, 378, 399, 399, 421, 421, 443, 443, 468, 468, 506, 506, 712, 712, 738, 738, 783, 783, 800, 800, 826, 826, 932, 932], "q = (1/2, 1/2, 1/2)": [82, 91, 94, 105, 108, 126, 133, 142, 143, 148, 150, 154, 160, 163, 171, 178, 182, 189, 196, 197, 208, 213, 213, 217, 221, 227, 235, 236, 239, 246, 246, 256, 278, 280, 287, 290, 297, 303, 307, 310, 313, 315, 322, 324, 334, 337, 346, 348, 389, 396, 398, 408, 415, 417, 426, 443, 471, 481, 492, 500, 709, 709, 714, 724, 753, 768, 774, 777, 841, 842, 942, 943], "q = (1/2, 1/2, 0)": [84, 94, 95, 97, 122, 125, 134, 140, 142, 150, 151, 155, 155, 160, 171, 173, 184, 188, 196, 197, 201, 201, 214, 217, 228, 229, 235, 238, 247, 248, 252, 264, 275, 284, 285, 288, 297, 302, 306, 309, 311, 316, 319, 326, 339, 342, 342, 345, 382, 384, 400, 409, 417, 423, 439, 443, 461, 485, 490, 502, 709, 710, 712, 724, 756, 764, 776, 777, 841, 842, 941, 944]}, "dispersion_cm-1": {"(ζ, 0, 0)": {"ζ = 0": [0, 0, 0, 78, 84, 95, 103, 120, 133, 136, 160, 162, 163, 166, 171, 187, 189, 194, 196, 196, 202, 204, 212, 220, 225, 226, 229, 234, 236, 244, 247, 252, 266, 266, 268, 273, 286, 287, 290, 310, 319, 320, 347, 349, 358, 359, 372, 375, 380, 384, 404, 405, 418, 419, 437, 447, 459, 464, 501, 503, 690, 698, 701, 724, 734, 780, 807, 824, 825, 831, 936, 948], "ζ = 1/2*": [74, 83, 99, 99, 113, 122, 136, 144, 147, 151, 155, 160, 163, 163, 172, 175, 181, 182, 188, 189, 196, 202, 203, 225, 230, 235, 238, 241, 249, 255, 263, 266, 268, 274, 279, 284, 300, 306, 307, 313, 314, 316, 322, 322, 330, 337, 347, 348, 380, 387, 398, 406, 414, 428, 435, 444, 462, 478, 496, 502, 705, 708, 731, 732, 736, 752, 779, 785, 841, 842, 942, 944], "ζ = 1": [64, 79, 99, 110, 112, 130, 134, 137, 147, 154, 158, 158, 167, 173, 178, 180, 184, 189, 190, 198, 200, 201, 204, 209, 218, 225, 234, 234, 235, 243, 252, 255, 259, 266, 272, 274, 274, 282, 282, 287, 289, 314, 332, 336, 344, 346, 351, 372, 380, 381, 398, 404, 419, 420, 434, 454, 454, 474, 499, 516, 706, 719, 730, 745, 781, 783, 785, 812, 824, 828, 930, 932]}, "(0, ζ, 0)": {"ζ = 0": [0, 0, 0, 78, 86, 95, 103, 120, 133, 135, 154, 160, 162, 166, 167, 186, 187, 189, 194, 196, 203, 207, 212, 220, 221, 228, 229, 234, 236, 243, 249, 266, 266, 268, 268, 273, 286, 287, 290, 299, 320, 330, 333, 347, 354, 359, 364, 372, 384, 392, 402, 404, 418, 419, 436, 447, 459, 464, 501, 520, 690, 698, 701, 724, 780, 783, 807, 818, 824, 832, 926, 936], "ζ = 1/2*": [39, 60, 81, 106, 112, 115, 119, 128, 135, 142, 156, 161, 164, 166, 173, 176, 183, 193, 195, 197, 200, 205, 206, 210, 214, 219, 230, 230, 235, 241, 248, 249, 256, 266, 274, 277, 288, 290, 292, 297, 310, 319, 331, 340, 350, 352, 357, 378, 379, 385, 405, 408, 410, 422, 433, 451, 458, 469, 499, 518, 695, 710, 716, 735, 781, 783, 797, 818, 822, 830, 928, 934], "ζ = 1": [64, 79, 99, 110, 112, 130, 134, 137, 147, 154, 158, 158, 167, 173, 178, 180, 184, 189, 190, 198, 200, 201, 204, 209, 218, 225, 234, 234, 235, 243, 252, 255, 259, 266, 272, 274, 274, 282, 282, 287, 289, 314, 332, 336, 344, 346, 351, 372, 380, 381, 398, 404, 419, 420, 434, 454, 454, 474, 499, 516, 706, 719, 730, 745, 781, 783, 785, 812, 824, 828, 930, 932]}, "(0, 0, ζ)": {"ζ = 0": [0, 0, 0, 78, 84, 95, 104, 120, 133, 137, 154, 160, 162, 163, 166, 171, 189, 194, 194, 196, 202, 204, 212, 220, 223, 225, 229, 234, 236, 245, 247, 252, 266, 268, 273, 276, 286, 287, 299, 311, 319, 320, 331, 347, 356, 358, 359, 372, 380, 384, 404, 418, 419, 425, 441, 447, 459, 464, 501, 503, 690, 701, 707, 734, 778, 780, 807, 807, 824, 825, 936, 941], "ζ = 1/4*": [26, 28, 56, 68, 84, 89, 96, 133, 134, 138, 153, 157, 159, 163, 166, 167, 178, 182, 195, 199, 201, 206, 210, 215, 224, 226, 231, 233, 243, 247, 250, 254, 268, 273, 274, 279, 280, 285, 299, 302, 320, 323, 337, 347, 354, 359, 360, 366, 382, 384, 406, 416, 419, 425, 441, 445, 460, 463, 502, 503, 691, 697, 714, 731, 779, 780, 809, 811, 823, 826, 935, 939], "ζ = 1/2": [49, 49, 57, 57, 93, 93, 112, 112, 135, 135, 152, 152, 162, 162, 169, 169, 170, 170, 198, 198, 204, 204, 208, 208, 226, 226, 232, 232, 248, 248, 260, 260, 267, 267, 279, 279, 287, 287, 292, 292, 323, 323, 347, 347, 355, 355, 360, 360, 384, 384, 411, 411, 422, 422, 442, 442, 462, 462, 503, 503, 693, 693, 723, 723, 780, 780, 813, 813, 824, 824, 936, 936]}}, "density_of_states": {"bin_width_cm-1": 50, "percent_of_modes": [0, 4, 9, 15, 13, 12, 10, 7, 7, 4, 2, 0, 0, 1, 6, 4, 4, 0, 3, 0]}, "mean_frequency_cm-1": 352, "mean_frequency_by_element_cm-1": {"Ca": 202, "Mn": 350, "N": 452}, "debye_temperature_of_the_mean_frequency_K": 675, "widest_gap_cm-1": 170, "branch_groups": [{"branches": 60, "range_cm-1": [0, 520], "kinetic_energy_percent": {"N": 43, "Ca": 40, "Mn": 17}}, {"branches": 10, "range_cm-1": [690, 845], "kinetic_energy_percent": {"N": 84, "Mn": 16}}, {"branches": 2, "range_cm-1": [925, 961], "kinetic_energy_percent": {"N": 94}}], "zero_point_energy_meV_per_atom": 65.4, "vibrational_free_energy_meV_per_atom": {"50 K": 65, "100 K": 64, "200 K": 55, "298 K": 38, "600 K": -50, "1000 K": -223}, "vibrational_entropy_J_per_K_mol_atoms": {"50 K": 1.0, "100 K": 4.6, "200 K": 13.0, "298 K": 20.0, "600 K": 35.0, "1000 K": 47.2}, "isochoric_heat_capacity_J_per_K_mol_atoms": {"50 K": 2.6, "100 K": 8.4, "200 K": 15.8, "298 K": 19.3, "600 K": 23.1, "1000 K": 24.2}, "isochoric_specific_heat_at_298_K_J_per_g_K": 0.654, "mean_on_site_force_constant_N_per_m": {"Ca": 110, "Mn": 535, "N": 217}, "rms_displacement_along_one_axis_at_298_K_Å": {"Ca": 0.089, "Mn": 0.065, "N": 0.097}, "rms_displacement_along_one_axis_at_0_K_Å": {"Ca": 0.049, "Mn": 0.036, "N": 0.062}, "rms_displacement_by_axis_at_298_K_Å": {"Ca": {"a": 0.108, "b": 0.078, "c": 0.077}, "Mn": {"a": 0.068, "b": 0.065, "c": 0.061}, "N": {"a": 0.106, "b": 0.097, "c": 0.086}}}, "ground_state": {"method": "r²SCAN", "program": "dft", "energy_above_hull_meV_per_atom": 0, "magnetic_order": "antiferromagnetic"}, "notes_on_the_results": {"notes": ["The zone's boundary is listed only where a wave doubles the cell. The softest mode there has 46% of its kinetic energy on Ca, 28% on Mn and 26% on N, and moves the atoms mostly along a. N moves furthest.", "The forces are those of its calculated antiferromagnetic order at 0 K.", "The remaining notes are on the crystal's structure and ground state.", "Without a U, the gap in r²SCAN of a compound with moments on an open d shell can be several times too narrow."]}, "run_times": {"this_property": ["r²SCAN single point, 168 runs (spin-polarised): from 69 s (48 atoms, 96 k-points) to 13 min (96 atoms, 48 k-points) on 16 vCPUs, summing to 14 h.", "PBEsol+U single point, 4 runs (48 atoms, spin-polarised): from 14 s (16 k-points) to 52 s (64 k-points) on 16 vCPUs (Intel Xeon), summing to 1.9 min.", "PBEsol+U search for the lowest filling of the orbitals (48 atoms, 4 k-points, spin-polarised, light settings): 25 s on 4 vCPUs (Intel Xeon).", "PBEsol+U relaxation (48 atoms, 45 k-points, spin-polarised, 7 steps): 61 s on 16 vCPUs (Intel Xeon).", "PBEsol+U single point with band energies, 3 runs (48 atoms, 72 k-points, spin-polarised): from 29 s (bands at 5 k-points) to 1.7 min (bands at 85 k-points) on 16 vCPUs (Intel Xeon), summing to 3.0 min.", "PBEsol+U DFPT permittivity and Born charges with their ground state (48 atoms, 72 k-points, further k-points of its own for the field's response, spin-polarised): 10 min on 16 vCPUs (Intel Xeon).", "phonopy, phonon spectrum and thermal properties from given force constants (24 atoms): 9 s on 4 vCPUs (AMD EPYC).", "phonopy, phonon density of states from given force constants (24 atoms): 4 s on 4 vCPUs (AMD EPYC).", "phonopy, phonon dispersion from given force constants (24 atoms): 2 s on 4 vCPUs (AMD EPYC).", "Together these used 231 vCPU-hours."]}}